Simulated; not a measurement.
{"formula": "CsRb2UF8", "space_group": "I-4m2", "property": "effective masses", "method": {"name": "r²SCAN+U without spin–orbit coupling or phonons, as the bare bands' conductivity masses, averaged over each edge's carriers at 300 K", "program": "The DFT code and BoltzTraP2 26.3.1"}, "notes": ["A carrier's mass is the harmonic mean over directions.", "The distance to the next band is the least at one k-point, among the states within 0.1 eV of the edge.", "The masses are averaged over magnetic domains.", "A density-of-states mass is that of one band with both spins which would hold as many carriers.", "The moments are held in their order, which a real crystal may have lost at 300 K. Another order, even of nearly the same energy, can halve or double a heavy mass.", "Values are capped at 50 mₑ. A heavier mass is only rough, and the interpolation's noise can make it far too light.", "These masses can depend strongly on the U, and with the same U two codes differed by a quarter in one of our tests. Real carriers in such a crystal may hop as small polarons, which are left out.", "In reality an actinide's 5f bands are much changed by spin–orbit coupling and by correlation, which are left out, so the figures for any edge that is made of them are only a rough guide.", "Coordinates of k are in the reciprocal axes of the conventional cell.", "The remaining notes are on the crystal's structure and ground state.", "The ground state's moments on uranium are the spins alone, without the orbital moments that spin–orbit coupling brings. The real moments on uranium, and their order, may be quite different, or they may vanish.", "In our tests on UO₂, CeO₂ and CeF₃, the gap in r²SCAN+U was about 1 to 3 eV too narrow (against the measured gaps in Chen and Kaltsoyannis, J. Phys. Chem. C 126, 11426, 2022; Lukens et al., Chemical Science, 2023; and Itoh et al., Journal of Luminescence, 2009).", "With spin–orbit coupling a gap in r²SCAN+U is usually too narrow, so it needn't be nearer the real one than the gap without.", "r²SCAN+U can choose the wrong magnetic order, or give one to a crystal that really has none."], "caution": "Some of these results are doubtful; see the notes after them.", "structure": {"cell": {"a": 6.201, "c": 12.645}, "sites": [["Cs", "2a", 0, 0, 0], ["Rb", "2b", 0, 0, 0.5], ["Rb", "2c", 0, 0.5, 0.25], ["U", "2d", 0, 0.5, 0.75], ["F", "16j", 0.2025, 0.2921, 0.6493]], "relaxed_in": "r²SCAN+U (U = 1 eV on uranium)", "starting_structure": "a calculated one from the Alexandria database"}, "values": {"electron_mass_mₑ": "over 50", "electron_masses_by_direction_mₑ": {"in the ab plane": "over 50", "along c": "over 50"}, "electron_density_of_states_mass_mₑ": 29, "effective_density_of_conduction_states_at_300_K_per_cm3": 4e+21, "conduction_bottom_at": "zone-boundary point k = (0.5, 0, 0.5)", "distance_to_the_next_conduction_band_of_its_spin_eV": 0.0, "distance_to_the_conduction_bottom_of_the_other_spin_eV": 0.71, "hole_mass_mₑ": "over 50", "hole_masses_by_direction_mₑ": {"in the ab plane": "over 50", "along c": "over 50"}, "hole_density_of_states_mass_mₑ": 22, "effective_density_of_valence_states_at_300_K_per_cm3": 2.6e+21, "valence_top_at": "zone-boundary point k = (0.5, 0.5, 0.5)", "distance_to_the_next_valence_band_of_its_spin_eV": 2.05, "distance_to_the_valence_top_of_the_other_spin_eV": 2.07}, "ground_state": {"method": "r²SCAN+U", "program": "dft", "energy_above_hull_meV_per_atom": 11, "magnetic_order": "ferromagnetic", "kind_of_order_is_decided_in_this_method": false}, "notes_on_the_results": {"notes": ["Electrons, whose edge lies at the zone-boundary point k = (0.5, 0, 0.5): 190 mₑ in the ab plane and 800 along c, with a harmonic mean of 250. Their density-of-states mass, that of one band with both spins which would hold as many carriers as all their valleys do, is 29.4 mₑ. At the edge's own wavevector, the next band of its spin lies 0.03 eV higher. Among the states within 0.1 eV of the edge, that vertical distance falls to zero. The other spin's edge lies about 0.71 eV higher.", "Holes, whose edge lies at the zone-boundary point k = (0.5, 0.5, 0.5): 150 mₑ in the ab plane and 1600 along c, with a harmonic mean of 210. Their density-of-states mass, that of one band with both spins which would hold as many carriers as all their valleys do, is 21.9 mₑ. At the edge's own wavevector, the next band of its spin lies 2.12 eV lower. Among the states within 0.1 eV of the edge, that vertical distance falls to about 2.05 eV. The other spin's edge lies about 2.07 eV lower.", "HSE06 puts the conduction bottom at Γ, so the electrons' masses may differ from these.", "HSE06 puts the valence top at Γ, so the holes' masses may differ from these.", "The gap of these bands, 1.71 eV, is well under HSE06's, 3.40, so their edges may be other states than the real ones, or have other shapes.", "The remaining notes are on the crystal's structure and ground state.", "The magnetic order is undecided, since the lowest states are too close to rank with confidence."], "on_the_method": {"known_error": "We have no test on magnets or on bands as narrow as its electrons' and holes', whose masses depend strongly on the functional and the U, and whose real carriers often hop as small polarons."}}, "run_times": {"this_property": ["r²SCAN+U single point with band energies, 4 runs (12 atoms, 144 k-points, spin-polarised): from 38 s (bands at 48 k-points) to 1.8 min (bands at 320 k-points) on 16 vCPUs (Intel Xeon), summing to 4.9 min.", "BoltzTraP2, band interpolation and Boltzmann transport (12 atoms, 4 bands, 48 irreducible k-points): 4 s on 4 vCPUs (AMD EPYC).", "Together these used 79 vCPU-minutes."]}}